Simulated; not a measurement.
{"material": "KTa₀.₅Nb₀.₅O₃/BaTiO₃ on BaTiO₃(001)", "family": "junctions of perovskite oxides", "design": {"substrate": "BaTiO3", "face": "001", "first": "KTa0.5Nb0.5O3", "second": "BaTiO3"}, "junction": "KTa₀.₅Nb₀.₅O₃/BaTiO₃ on BaTiO₃(001)", "structure": "perovskite", "substrate": "BaTiO₃", "face": "(001)", "method": {"program": "dft", "version": "0.2.0 for most permittivities and relaxations of superlattices", "settings": "PAW at 520 eV. Each layer is relaxed in r²SCAN as a strained bulk crystal. Its band edges are those of a dielectric-dependent hybrid, which is PBE0 with its share of exact exchange set once to the inverse of the layer's electronic permittivity in r²SCAN. r²SCAN adds the shifts from a finer k-mesh and from spin–orbit coupling. The potentials at the atoms of an r²SCAN superlattice line up the two layers, whose middles are held while the interfaces relax, and the barriers are the mean of its two interfaces'."}, "check_against_measurements": {"summary": "The barrier for holes was compared with five measured junctions (Schafranek et al., 2011; Treske et al., 2015; Baniecki et al., 2017; Kim et al., 2019; Hoffmann et al., 2026), which are too few for a verdict. Two of the five are photoemission values that their authors think 0.3 and 0.4 eV too small, and two more junctions were left out since laboratories disagree. Its mean error was 0.58 eV in a value, more than the measured values' mean size of 0.34 eV, and 0.43 eV in a change between two junctions, which beats predicting no change (0.73 eV) only through one of the five. Two barriers calculated as 1.1 eV were measured as 0.16 and 0.30 eV, and one calculated as −0.54 eV as 0.15 eV. HSE06, which hadn't been chosen beforehand, did better on the same five, with 0.37 eV in a value and 0.16 eV in a change. The barrier for electrons did worse than predicting no change, with a mean error of 1.2 eV on six junctions, whose values were derived from valence offsets and gaps, or from tunnelling fits that their authors call underestimates (Kim et al., 2017 and 2019; Cho et al., 2021). Alloys and the gaps are unchecked.", "properties": {"barrier for holes": {"bar": "missed, with too few cases, an error in a change of 0.43 eV, against a bar of 0.35 and 0.73 for predicting no change, and an error in a value of 0.58 eV, against a bar of 0.17", "least_change_taken_as_resolved": "0.75 eV"}}, "failed": {"barrier for electrons": "an error in a change of 0.83 eV, against a bar of 0.13 and 0.27 for predicting no change"}}, "warnings": "An alloy is one small ordered cell, the interfaces are undoped, and the atoms don't vibrate. Whether a layer could be grown, or would relax its strain, separate or take another structure, is untested. Each bulk layer keeps a centre of inversion, so a ferroelectric is calculated unpolarised. The superlattice's free planes can polarise. In five junctions with a titanate, barring their moves in the plane changed the r²SCAN line-up by up to 0.05 eV. Relaxed in the DFT code's r²SCAN, eleven alloys' lattice constants lay from 0.1% below to 0.8% above the interpolated ones, so an alloy's strains can be out by that much. Two B cations in equal amounts are in rock-salt order, whose gap may be far from a random alloy's. The layers share an AO plane at one interface and a BO₂ plane at the other, and the barriers are the mean of the two. Those planes leave no charge even where the cations' valences differ, so any electron gas is left out.", "definitions": "The barrier for electrons is the second layer's conduction edge less the first's, and that for holes is the first's valence edge less the second's. Of the four methods, the last is the result, and the only one that the check against measurements speaks of. The substrate only sets the lattice in the plane. Strain is positive under tension, against a lattice that in an alloy is interpolated linearly between calculated ones.", "barriers_from_the_first_layer_into_the_second_eV": {"r²SCAN": {"electrons": 0.047, "holes": -0.115}, "HSE06": {"electrons": 0.168, "holes": -0.104}, "dielectric-dependent hybrid": {"electrons": 0.062, "holes": -0.229}, "that hybrid with spin–orbit coupling": {"electrons": 0.133, "holes": -0.232}}, "calculated_alignment": "staggered (type II)", "layers": [{"material": "KTa₀.₅Nb₀.₅O₃", "is_an_ordered_model_of_an_alloy": true, "strains_along_the_cell_vectors_in_the_plane_percent": [0.04, 0.04], "principal_strains_in_the_plane_percent": [0.04, 0.04], "strain_along_the_growth_percent": -0.0, "mean_bonds_A": {"Ta–O": 1.995, "Nb–O": 1.998}, "mean_B_O_B_angles_degrees": {"in the plane": 180.0, "across the plane": 180.0}, "electronic_permittivity_r2scan": 5.31, "share_of_exact_exchange": 0.188, "orbitals_of_the_edges_r2scan": {"valence": {"O 2p": 1.0}, "conduction": {"Ta 5d": 0.425, "Nb 4d": 0.57}}, "gap_eV": {"r²SCAN": 2.241, "HSE06": 3.157, "dielectric-dependent hybrid": 3.37, "that hybrid with spin–orbit coupling": 3.287}, "structure_before_relaxing_A": {"symbols": ["O", "O", "O", "O", "O", "O", "O", "O", "O", "O", "O", "O", "Ta", "Nb", "Nb", "Ta", "K", "K", "K", "K"], "cell": [[5.649, 0.0, 0.0], [0.0, 5.649, 0.0], [0.0, 0.0, 7.984303]], "positions": [[1.271025, 1.553475, -0.199609], [4.095525, 1.271025, 0.199609], [1.553475, 4.377975, -0.199609], [4.377975, 4.095525, 0.199609], [0.282448, 0.0, 1.996076], [2.542052, 2.8245, 1.996076], [1.271025, 1.553475, 4.191761], [4.095525, 1.271025, 3.792543], [1.553475, 4.377975, 4.191761], [4.377975, 4.095525, 3.792543], [-0.282448, 0.0, 5.988228], [3.106948, 2.8245, 5.988228], [0.0, 0.0, 0.0], [2.8245, 2.8245, 0.0], [0.0, 0.0, 3.992152], [2.8245, 2.8245, 3.992152], [2.8245, 0.0, 1.996076], [0.0, 2.8245, 1.996076], [2.8245, 0.0, 5.988228], [0.0, 2.8245, 5.988228]]}, "structure_after_relaxing_A": {"symbols": ["O", "O", "O", "O", "O", "O", "O", "O", "O", "O", "O", "O", "Ta", "Nb", "Nb", "Ta", "K", "K", "K", "K"], "cell": [[5.649, 0.0, 0.0], [0.0, 5.649, 0.0], [3e-05, 0.0, 7.985629]], "positions": [[1.411194, 1.411136, 7.985633], [4.237865, 1.411167, -3e-06], [1.411165, 4.237833, 7.985632], [4.237836, 4.237864, -4e-06], [-4e-06, 6e-06, 1.994929], [2.824519, 2.824506, 1.997886], [1.413379, 1.413333, 3.992811], [4.235679, 1.413364, 3.992819], [1.413351, 4.235636, 3.99281], [4.23565, 4.235667, 3.992818], [5.649033, -6e-06, 5.9907], [2.824511, 2.824494, 5.987743], [-0.0, -0.0, 0.0], [2.8245, 2.8245, 0.0], [1.5e-05, -0.0, 3.992814], [2.824515, 2.8245, 3.992814], [2.824502, -2e-06, 1.996405], [1.3e-05, 2.824498, 1.996409], [2.824528, 2e-06, 5.989224], [1.7e-05, 2.824502, 5.989219]]}}, {"material": "BaTiO₃", "is_an_ordered_model_of_an_alloy": false, "strains_along_the_cell_vectors_in_the_plane_percent": [0.0, 0.0], "principal_strains_in_the_plane_percent": [0.0, 0.0], "strain_along_the_growth_percent": -0.01, "mean_bonds_A": {"Ti–O": 1.997}, "mean_B_O_B_angles_degrees": {"in the plane": 180.0, "across the plane": 180.0}, "electronic_permittivity_r2scan": 6.04, "share_of_exact_exchange": 0.165, "orbitals_of_the_edges_r2scan": {"valence": {"O 2p": 1.0}, "conduction": {"Ti 3d": 1.0}}, "gap_eV": {"r²SCAN": 2.173, "HSE06": 3.222, "dielectric-dependent hybrid": 3.203, "that hybrid with spin–orbit coupling": 3.187}, "structure_before_relaxing_A": {"symbols": ["O", "O", "O", "O", "O", "O", "O", "O", "O", "O", "O", "O", "Ti", "Ti", "Ti", "Ti", "Ba", "Ba", "Ba", "Ba"], "cell": [[5.649, 0.0, 0.0], [0.0, 5.649, 0.0], [0.0, 0.0, 7.988]], "positions": [[1.271025, 1.553475, -0.199722], [4.095525, 1.271025, 0.199722], [1.553475, 4.377975, -0.199722], [4.377975, 4.095525, 0.199722], [0.282418, 0.0, 1.997], [2.542082, 2.8245, 1.997], [1.271025, 1.553475, 4.193722], [4.095525, 1.271025, 3.794278], [1.553475, 4.377975, 4.193722], [4.377975, 4.095525, 3.794278], [-0.282418, 0.0, 5.991], [3.106918, 2.8245, 5.991], [0.0, 0.0, 0.0], [2.8245, 2.8245, 0.0], [0.0, 0.0, 3.994], [2.8245, 2.8245, 3.994], [2.8245, 0.0, 1.997], [0.0, 2.8245, 1.997], [2.8245, 0.0, 5.991], [0.0, 2.8245, 5.991]]}, "structure_after_relaxing_A": {"symbols": ["O", "O", "O", "O", "O", "O", "O", "O", "O", "O", "O", "O", "Ti", "Ti", "Ti", "Ti", "Ba", "Ba", "Ba", "Ba"], "cell": [[5.649, 0.0, 0.0], [0.0, 5.649, 0.0], [0.0, 0.0, 7.987592]], "positions": [[1.412402, 1.412211, 7.987475], [4.236902, 1.412289, 0.000116], [1.412098, 4.236711, 7.987475], [4.236598, 4.236789, 0.000116], [0.000198, -4.3e-05, 1.996898], [2.824302, 2.824457, 1.996898], [1.412402, 1.412211, 3.993912], [4.236902, 1.412289, 3.99368], [1.412098, 4.236711, 3.993912], [4.236598, 4.236789, 3.99368], [5.648802, 4.3e-05, 5.990694], [2.824698, 2.824543, 5.990694], [0.0, 0.0, -0.0], [2.8245, 2.8245, -0.0], [-0.0, 0.0, 3.993796], [2.8245, 2.8245, 3.993796], [2.824537, -9e-06, 1.996898], [-3.7e-05, 2.824491, 1.996898], [2.824463, 9e-06, 5.990694], [3.7e-05, 2.824509, 5.990694]]}}], "superlattice": {"thicknesses_A": {"BaTiO₃": 22.0, "KTa₀.₅Nb₀.₅O₃": 26.0}, "atoms_held": [1, 3, 6, 8, 11, 14, 17, 20, 23, 26, 29, 31, 34, 36, 39, 42, 45, 48, 51, 53, 56, 59, 63, 66, 70, 73, 76, 79, 82, 85, 89, 92, 95, 98, 102, 105, 108, 111, 115, 118], "structure_before_relaxing_A": {"symbols": ["O", "O", "O", "O", "O", "O", "O", "O", "O", "O", "O", "O", "O", "O", "O", "O", "O", "O", "O", "O", "O", "O", "O", "O", "O", "O", "O", "O", "O", "O", "O", "O", "O", "Ti", "Ti", "Ti", "Ti", "Ti", "Ti", "Ti", "Ti", "Ti", "Ti", "Ti", "Ba", "Ba", "Ba", "Ba", "Ba", "Ba", "Ba", "Ba", "Ba", "Ba", "Ba", "O", "O", "O", "O", "O", "O", "O", "O", "O", "O", "O", "O", "O", "O", "O", "O", "O", "O", "O", "O", "O", "O", "O", "O", "O", "O", "O", "O", "O", "O", "O", "O", "O", "O", "O", "O", "O", "O", "O", "Ta", "Ta", "Ta", "Nb", "Nb", "Nb", "Nb", "Nb", "Nb", "Nb", "Ta", "Ta", "Ta", "K", "K", "K", "K", "K", "K", "K", "K", "K", "K", "K", "K", "K"], "cell": [[5.649, 0.0, 0.0], [0.0, 5.649, 0.0], [9.8e-05, 0.0, 47.919172]], "positions": [[1.4125, 1.412211, 47.919055], [1.412402, 1.412211, 7.987475], [1.412402, 1.412211, 15.975067], [4.236902, 1.412289, 7.987708], [4.236902, 1.412289, 15.9753], [1.412196, 4.236711, 47.919055], [1.412098, 4.236711, 7.987475], [1.412098, 4.236711, 15.975067], [4.236598, 4.236789, 7.987708], [4.236598, 4.236789, 15.9753], [0.000198, 5.648957, 1.996898], [0.000198, 5.648957, 9.98449], [0.000198, 5.648957, 17.972082], [2.824302, 2.824457, 1.996898], [2.824302, 2.824457, 9.98449], [2.824302, 2.824457, 17.972082], [1.412402, 1.412211, 3.993912], [1.412402, 1.412211, 11.981504], [1.412402, 1.412211, 19.969096], [4.236902, 1.412289, 3.99368], [4.236902, 1.412289, 11.981272], [4.236902, 1.412289, 19.968864], [1.412098, 4.236711, 3.993912], [1.412098, 4.236711, 11.981504], [1.412098, 4.236711, 19.969096], [4.236598, 4.236789, 3.99368], [4.236598, 4.236789, 11.981272], [4.236598, 4.236789, 19.968864], [5.648802, 4.3e-05, 5.990694], [5.648802, 4.3e-05, 13.978286], [2.824698, 2.824543, 5.990694], [2.824698, 2.824543, 13.978286], [2.824698, 2.824543, 21.965878], [-0.0, -0.0, 0.0], [5.649, -0.0, 7.987592], [5.649, -0.0, 15.975184], [2.8245, 2.8245, 7.987592], [2.8245, 2.8245, 15.975184], [5.649, -0.0, 3.993796], [5.649, -0.0, 11.981388], [5.649, -0.0, 19.96898], [2.8245, 2.8245, 3.993796], [2.8245, 2.8245, 11.981388], [2.8245, 2.8245, 19.96898], [2.824537, 5.648991, 1.996898], [2.824537, 5.648991, 9.98449], [2.824537, 5.648991, 17.972082], [5.648963, 2.824491, 1.996898], [5.648963, 2.824491, 9.98449], [5.648963, 2.824491, 17.972082], [2.824463, 9e-06, 5.990694], [2.824463, 9e-06, 13.978286], [3.7e-05, 2.824509, 5.990694], [3.7e-05, 2.824509, 13.978286], [5.649037, 2.824509, 21.965878], [1.411172, 1.411136, 23.962289], [1.411202, 1.411136, 31.947918], [1.411232, 1.411136, 39.933547], [4.237873, 1.411167, 23.962282], [4.237903, 1.411167, 31.947911], [4.237933, 1.411167, 39.93354], [4.237865, 1.411167, -3e-06], [1.411143, 4.237833, 23.962288], [1.411173, 4.237833, 31.947917], [1.411203, 4.237833, 39.933546], [4.237844, 4.237864, 23.962281], [4.237874, 4.237864, 31.94791], [4.237904, 4.237864, 39.933539], [4.237836, 4.237864, -4e-06], [5.649004, 6e-06, 25.957214], [5.649034, 6e-06, 33.942843], [5.649064, 6e-06, 41.928472], [2.824527, 2.824506, 25.960171], [2.824557, 2.824506, 33.9458], [2.824587, 2.824506, 41.931429], [1.413387, 1.413333, 27.955096], [1.413417, 1.413333, 35.940725], [1.413447, 1.413333, 43.926354], [4.235687, 1.413364, 27.955104], [4.235717, 1.413364, 35.940733], [4.235747, 1.413364, 43.926362], [1.413359, 4.235636, 27.955095], [1.413389, 4.235636, 35.940724], [1.413419, 4.235636, 43.926353], [4.235658, 4.235667, 27.955103], [4.235688, 4.235667, 35.940732], [4.235718, 4.235667, 43.926361], [5.649011, 5.648994, 21.967356], [5.649041, 5.648994, 29.952985], [5.649071, 5.648994, 37.938614], [0.000101, 5.648994, 45.924243], [2.824519, 2.824494, 29.950028], [2.824549, 2.824494, 37.935657], [2.824579, 2.824494, 45.921286], [5.649008, -0.0, 23.962285], [5.649038, -0.0, 31.947914], [5.649068, -0.0, 39.933543], [2.824508, 2.8245, 23.962285], [2.824538, 2.8245, 31.947914], [2.824568, 2.8245, 39.933543], [2.8245, 2.8245, 0.0], [5.649023, -0.0, 27.955099], [5.649053, -0.0, 35.940728], [5.649083, -0.0, 43.926357], [2.824523, 2.8245, 27.955099], [2.824553, 2.8245, 35.940728], [2.824583, 2.8245, 43.926357], [2.82451, 5.648998, 25.95869], [2.82454, 5.648998, 33.944319], [2.82457, 5.648998, 41.929948], [5.649021, 2.824498, 25.958694], [5.649051, 2.824498, 33.944323], [5.649081, 2.824498, 41.929952], [2.824506, 2e-06, 21.96588], [2.824536, 2e-06, 29.951509], [2.824566, 2e-06, 37.937138], [2.824596, 2e-06, 45.922767], [5.649025, 2.824502, 29.951504], [5.649055, 2.824502, 37.937133], [5.649085, 2.824502, 45.922762]]}, "structure_after_relaxing_A": {"symbols": ["O", "O", "O", "O", "O", "O", "O", "O", "O", "O", "O", "O", "O", "O", "O", "O", "O", "O", "O", "O", "O", "O", "O", "O", "O", "O", "O", "O", "O", "O", "O", "O", "O", "Ti", "Ti", "Ti", "Ti", "Ti", "Ti", "Ti", "Ti", "Ti", "Ti", "Ti", "Ba", "Ba", "Ba", "Ba", "Ba", "Ba", "Ba", "Ba", "Ba", "Ba", "Ba", "O", "O", "O", "O", "O", "O", "O", "O", "O", "O", "O", "O", "O", "O", "O", "O", "O", "O", "O", "O", "O", "O", "O", "O", "O", "O", "O", "O", "O", "O", "O", "O", "O", "O", "O", "O", "O", "O", "O", "Ta", "Ta", "Ta", "Nb", "Nb", "Nb", "Nb", "Nb", "Nb", "Nb", "Ta", "Ta", "Ta", "K", "K", "K", "K", "K", "K", "K", "K", "K", "K", "K", "K", "K"], "cell": [[5.649, 0.0, 0.0], [0.0, 5.649, 0.0], [9.8e-05, 0.0, 47.919172]], "positions": [[1.363082, 1.396055, 47.937011], [1.412402, 1.412211, 7.987475], [1.355136, 1.393852, 15.976432], [4.236902, 1.412289, 7.987708], [4.176787, 1.431421, 15.977116], [1.362778, 4.252867, 47.937011], [1.412098, 4.236711, 7.987475], [1.354832, 4.25507, 15.976432], [4.236598, 4.236789, 7.987708], [4.176483, 4.217657, 15.977116], [0.007561, 5.648957, 2.01896], [0.000198, 5.648957, 9.98449], [-0.000502, 5.648957, 17.97377], [2.819848, 2.824457, 1.989242], [2.824302, 2.824457, 9.98449], [2.823968, 2.824457, 17.978921], [1.469712, 1.435472, 4.00089], [1.412402, 1.412211, 11.981504], [1.459525, 1.449805, 19.966451], [4.286738, 1.39628, 3.997543], [4.236902, 1.412289, 11.981272], [4.303691, 1.396142, 19.96184], [1.469408, 4.21345, 4.00089], [1.412098, 4.236711, 11.981504], [1.459221, 4.199117, 19.966451], [4.286434, 4.252798, 3.997543], [4.236598, 4.236789, 11.981272], [4.303387, 4.252936, 19.96184], [5.662532, 4.3e-05, 6.008795], [5.648802, 4.3e-05, 13.978286], [2.838323, 2.824543, 5.994604], [2.824698, 2.824543, 13.978286], [2.842767, 2.824543, 22.013225], [0.115483, -0.0, -0.074085], [5.649, 0.0, 7.987592], [5.747034, -0.0, 15.978944], [2.8245, 2.8245, 7.987592], [2.921556, 2.8245, 15.968071], [5.547009, 0.0, 3.968117], [5.649, 0.0, 11.981388], [5.522601, 0.0, 19.962413], [2.725383, 2.8245, 4.023236], [2.8245, 2.8245, 11.981388], [2.698964, 2.8245, 19.940011], [2.821888, 5.648991, 2.007924], [2.824537, 5.648991, 9.98449], [2.813615, 5.648991, 17.998592], [5.650337, 2.824491, 2.007511], [5.648963, 2.824491, 9.98449], [5.640581, 2.824491, 17.966426], [2.809011, 9e-06, 6.004964], [2.824463, 9e-06, 13.978286], [-0.017257, 2.824509, 6.004912], [3.7e-05, 2.824509, 13.978286], [5.613116, 2.824509, 21.892901], [1.418493, 1.419773, 23.973812], [1.411202, 1.411136, 31.947918], [1.384899, 1.415231, 39.933399], [4.268596, 1.421856, 23.972754], [4.237903, 1.411167, 31.947911], [4.20758, 1.411004, 39.928291], [4.197746, 1.415881, 47.93467], [1.418464, 4.229196, 23.973811], [1.411173, 4.237833, 31.947917], [1.38487, 4.233738, 39.933398], [4.268567, 4.227175, 23.972753], [4.237874, 4.237864, 31.94791], [4.207551, 4.238027, 39.92829], [4.197717, 4.23315, 47.934669], [5.664849, 6e-06, 25.969156], [5.649034, 6e-06, 33.942843], [5.63792, 6e-06, 41.922057], [2.845574, 2.824506, 25.976338], [2.824557, 2.824506, 33.9458], [2.829598, 2.824506, 41.926942], [1.437655, 1.413269, 27.965079], [1.413417, 1.413333, 35.940725], [1.43832, 1.411714, 43.916465], [4.260615, 1.411981, 27.965729], [4.235717, 1.413364, 35.940733], [4.258367, 1.41716, 43.92611], [1.437627, 4.2357, 27.965078], [1.413389, 4.235636, 35.940724], [1.438292, 4.237255, 43.916464], [4.260586, 4.23705, 27.965728], [4.235688, 4.235667, 35.940732], [4.258338, 4.231871, 43.926109], [5.67039, 5.648994, 22.001051], [5.656957, 5.648994, 29.958678], [5.649071, 5.648994, 37.938614], [0.002017, 5.648994, 45.91852], [2.838365, 2.824494, 29.957253], [2.824549, 2.824494, 37.935657], [2.814835, 2.824494, 45.906251], [5.587129, -0.0, 23.971126], [5.649038, 0.0, 31.947914], [5.725319, 0.0, 39.945112], [2.759498, 2.8245, 23.960812], [2.824538, 2.8245, 31.947914], [2.903038, 2.8245, 39.912874], [2.909344, 2.8245, -0.068808], [5.559197, -0.0, 27.964307], [5.649053, 0.0, 35.940728], [5.572326, 0.0, 43.951152], [2.738182, 2.8245, 27.959236], [2.824553, 2.8245, 35.940728], [2.750874, 2.8245, 43.884812], [2.788804, 5.648998, 25.973707], [2.82454, 5.648998, 33.944319], [2.822956, 5.648998, 41.924471], [5.615376, 2.824498, 25.99022], [5.649051, 2.824498, 33.944323], [5.650589, 2.824498, 41.925517], [2.788969, 2e-06, 21.901831], [2.803018, 2e-06, 29.961468], [2.824566, 2e-06, 37.937138], [2.825454, 2e-06, 45.91896], [5.631203, 2.824502, 29.962549], [5.649055, 2.824502, 37.937133], [5.656732, 2.824502, 45.920487]]}}, "run_times": ["r²SCAN relaxation of a strained layer in the DFT code, 4 runs (20 atoms): 22 to 27 s each on 16 vCPUs (AMD EPYC, Intel Xeon).", "r²SCAN bands and permittivity of a strained layer in the DFT code, 2 runs (20 atoms): 32 to 106 s each on 16 vCPUs (AMD EPYC, Intel Xeon).", "r²SCAN, HSE06, dielectric-dependent hybrid and spin–orbit levels of a strained layer in the DFT code, 2 runs (20 atoms): 67 to 122 s each on 16 vCPUs (AMD EPYC).", "r²SCAN relaxation of the superlattice (120 atoms): 300 s on 16 vCPUs (AMD EPYC)."]}